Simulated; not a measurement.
{"formula": "LaZn2Ga2", "space_group": "I4/mmm", "property": "relaxed structure and formation energy", "method": {"name": "r²SCAN", "program": "dft", "known_error": "On alloys and other crystals with few anions or none in our tests, it missed measured formation enthalpies by 0.05 eV per atom and volumes by 1.5% on average. Its competing phases and elements may have used one too. Put on one zero, their energies agreed within 0.13 meV per atom in nine of ten, but about one magnetic run in fifty ended in another state."}, "notes": ["A learned potential took the relaxation's first steps, and DFT finished it. No distortion of lower symmetry was looked for, except any that an order of spins or orbitals brings, so the crystal may be unstable against one.", "The hull is built from a list of measured and predicted phases of these elements, in the same method. Most of those were relaxed by a learned potential and then loosely by DFT, which in a few left the potential's cell as it was.", "The states at the Fermi level are averaged over about 0.1 eV.", "The formation energy is relative to double hcp La, hcp Zn and α-Ga."], "structure": {"cell": {"a": 4.303, "c": 10.542}, "sites": [["La", "2a", 0, 0, 0], ["Zn", "4e", 0, 0, 0.3835], ["Ga", "4d", 0, 0.5, 0.25]], "relaxed_in": "r²SCAN", "before_relaxation": {"source": "a calculated one from the Alexandria database", "space_group": "I4/mmm", "cell": {"a": 4.353, "c": 10.632}, "sites": [["La", "2a", 0, 0, 0], ["Zn", "4e", 0, 0, 0.3843], ["Ga", "4d", 0, 0.5, 0.25]]}}, "values": {"formation_energy_eV_per_atom": -0.552, "energy_above_hull_meV_per_atom": 38, "cohesive_energy_eV_per_atom": 3.06, "band_gap_eV": 0.0, "states_at_fermi_level_per_eV_per_atom": 0.32, "unenhanced_sommerfeld_coefficient_mJ_per_K2_per_mol_of_atoms": 0.75, "density_g_per_cm3": 6.96, "volume_Å3_per_atom": 19.52, "magnetic_order": "none", "dimensions_of_bonding": 3, "is_polar": false, "nearest_neighbours_Å": {"Zn–Zn": 2.46, "Zn–Ga": 2.57, "La–Zn": 3.28}, "neighbours": {"La": "8 Zn at 3.28 Å and 8 Ga at 3.40 Å", "Zn": "1 Zn at 2.46 Å, 4 Ga at 2.57 Å and 4 La at 3.28 Å", "Ga": "4 Zn at 2.57 Å, 4 Ga at 3.04 Å and 4 La at 3.40 Å [distorted cuboctahedron]"}, "lowest_mixture_of_other_formulas": [{"formula": "La2Zn3Ga5", "space_group": "Ibam", "share_of_atoms": 0.5, "formation_energy_eV_per_atom": -0.589, "structure_is_from": "Alexandria"}, {"formula": "La2Zn5Ga3", "space_group": "Ibam", "share_of_atoms": 0.5, "formation_energy_eV_per_atom": -0.543, "structure_is_from": "Alexandria"}], "energy_above_that_mixture_meV_per_atom": 14}, "notes_on_the_results": {"notes": ["The crystal lies 38 meV per atom above another structure of this formula, one from Alexandria in space group I4/mmm too but with its atoms arranged differently. That structure has a formation energy of −0.590 eV per atom and 19.5 Å³ per atom, and is listed with 5 atoms in its primitive cell. On its own mesh of k-points, that structure's gap is zero in r²SCAN.", "The relaxed crystal is itself among the listed phases, one built by analogy with a form of PrZn₂Ga₂.", "No lower state came from starting with parallel or opposed spins."]}, "run_times": {"relaxation_and_ground_state": ["The learned potential PET-MAD, first guess at the structure, which DFT may not use (5 atoms): 11 s on 4 vCPUs (AMD EPYC).", "r²SCAN single point, 10 runs: from 6 s (5 atoms, 392 k-points, light settings) to 16 s (10 atoms, 200 k-points, spin-polarised, light settings) on 4 vCPUs (AMD EPYC), summing to 96 s.", "r²SCAN single point (10 atoms, 256 k-points, spin-polarised, light settings): 9 s on 16 vCPUs (AMD EPYC).", "r²SCAN relaxation, 2 runs (5 atoms): 14 s (400 k-points, 6 steps) and 14 s (864 k-points, 4 steps) on 4 vCPUs (AMD EPYC).", "r²SCAN single point with band energies (5 atoms, 512 k-points, bands at 199 k-points): 17 s on 4 vCPUs (AMD EPYC).", "Together these used 13 vCPU-minutes."]}}